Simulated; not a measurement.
{"formula": "Cu2SiS3", "space_group": "Cmc2_1", "property": "point defect", "of": {"defect": "P on Si's site"}, "method": {"name": "HSE06 supercell at one k-point, with the atoms relaxed from where r²SCAN left them after a search in PBEsol, and corrected for its size, with r²SCAN's changes of energy in a larger supercell of 144 atoms", "program": "VASP 6.6.1, with our DFT code for the band gap and the permittivities, and pydefect 0.10.1 for the correction", "known_error": "Twenty donors' levels were 0.13 eV from measured ones on average, but the eight deeper than 0.1 eV were 0.3 off and the worst 1.2; those tests had no larger supercell and no relaxation in the hybrid."}, "notes": ["Charges from +1 to −1 were calculated, in a supercell of 72 atoms whose images lie 10.9 Å apart. There, at one mean-value k-point, away from Γ, VASP relaxed twelve defect structures with PBEsol, and then, with r²SCAN, the best at each charge that the defect held. A relaxation stops, often at its first step in the second functional, once it is predicted to gain under 4 meV more in the first or 8 meV in the second, and that gain is counted. One that runs out of steps may have up to 50 meV left. The size correction (after Kumagai and Oba) uses a static permittivity of 9.0 to 10.6 by axis.", "Only the nearest neighbours are listed, so longer bonds may be left out.", "The remaining notes are on the crystal's structure and ground state.", "r²SCAN puts Cu's and Ag's filled d levels too high, so such a compound's gap is typically 0.6 to 1.1 eV too narrow, and can close."], "caution": "Some of these results are doubtful; see the notes after them.", "structure": {"cell": {"a": 10.912, "b": 6.351, "c": 6.043}, "sites": [["Cu", "8b", 0.1614, 0.1638, 0], ["Si", "4a", 0, 0.3309, 0.471], ["S", "4a", 0, 0.3448, 0.8429], ["S", "8b", 0.1616, 0.177, 0.375]], "relaxed_in": "r²SCAN", "starting_structure": "a calculated one from the Materials Project"}, "values": {"host_band_gap_eV": 2.46, "stable_charges": [1, -1], "further_charges_may_be_stable": true, "transition_levels": [{"charges": "+1/-1", "above_valence_band_eV": 0.69, "below_conduction_band_eV": 1.77}]}, "ground_state": {"method": "r²SCAN", "program": "our DFT code", "energy_above_hull_meV_per_atom": 8, "magnetic_order": "none"}, "notes_on_the_results": {"notes": ["VASP then relaxed the perfect cell and three of the defect's structures in HSE06, on the same lattice. The perfect cell's atoms moved by up to 0.03 Å, which gained 0.14 eV, and the defect's structures were given the same moves beforehand. The valence-band top is the perfect cell's highest level, moved by r²SCAN's step from its k-point to the true top. The gap of 2.46 eV is HSE06's by our DFT code on r²SCAN's structure, plus the 0.07 eV by which relaxing widened it at the cell's k-point.", "With r²SCAN, VASP also relaxed the states that are stable or nearly so in a larger supercell, of 144 atoms whose images lie 14.0 Å apart, and corrected them likewise. That changed their energies by −0.02 eV at +1, −0.03 eV at 0 and −0.13 eV at −1. HSE06 wasn't run in that cell, and its energies at those charges are given the same changes. A still larger cell might move a level by up to as much again, either way.", "As the Fermi level rises through the gap, the defect's charge goes from +1 to −1. (+1/−1) lies 0.69 eV above the valence-band top and 1.77 eV below the conduction-band bottom. It takes more than one electron at once, but there the charge 0 lies 0.05 eV higher, so near that a negative U isn't shown.", "Counting from the valence-band top, the study from r²SCAN's energies, in HSE06's gap of 2.39 eV on r²SCAN's structure, has (+1/0) at 0.77 eV; (0/−1) at 0.87 eV.", "At a charge of +1, it has 4 S at 2.02 to 2.19 Å, where Si had 4 S at 2.08 to 2.24 Å. At a charge of −1, it has 3 S at 2.09 to 2.16 Å, where Si had 4 S at 2.08 to 2.24 Å (of which 1 S is now 3.02 Å away), and one S atom has moved 0.9 Å away from the defect's site.", "The defect's own relaxation in HSE06 gained 0.06 eV at +1, 0.05 eV at 0 and 0.06 eV at −1.", "The following capture's numbers are only for information, and aren't settled, since one of its two states isn't counted as stable. At a charge of +1 the defect can capture an electron from the conduction-band bottom, which frees 1.72 eV. The atoms then move, by 3.4 amu^½ Å in mass-weighted distance, and give 0.71 eV to phonons, so the emission peaks at 1.01 eV. Of that relaxation, 0.04 eV is the correction for the cell's size, mostly for the ions' polarisation beyond it. The motion and its forces are only those within the cell. By the forces that set off that motion, the phonons' mean energy is 38 meV, and so the Huang–Rhys factor is 18. That makes the band 0.39 eV wide at half its height in the cold, and 0.49 eV at 300 K. The two states' parabolas cross 0.36 eV up, which is the classical barrier to capture without light. Any error in HSE06's gap passes into these energies. This capture is at the level (+1/0), 0.74 eV above the valence-band top and 1.72 eV below the conduction-band bottom. That isn't among the levels above, since the state at a charge of 0 misses being stable by 0.05 eV where it comes nearest. In that state, with one unpaired electron and 53% of the atoms' spin on one S and one P, it has 3 S at 2.05 to 2.18 Å, where Si had 4 S at 2.08 to 2.24 Å (of which 1 S is now 2.51 Å away).", "HSE06 often makes so wide a gap too narrow, by a few tenths of an eV or, in the widest, by over 2 eV, so levels may lie further from one edge or both than is given, and one just inside the true gap may be missed.", "Another form of this crystal is 2 meV per atom lower, so this one may be unstable to a distortion that this supercell can't hold."]}, "run_times": {"this_property": ["Our DFT code, r²SCAN single point (12 atoms, 48 k-points): 7 s on 4 vCPUs (AMD EPYC).", "Our DFT code, HSE06 single point with band energies (12 atoms, 60 k-points, bands at 7 k-points): 1.8 min on 16 vCPUs (AMD EPYC).", "Our DFT code, r²SCAN single point with band energies (12 atoms, 90 k-points, bands at 4 k-points): 15 s on 4 vCPUs (AMD EPYC).", "Our DFT code, r²SCAN DFPT Γ-point phonons, permittivity and Born charges with their ground state (12 atoms, 72 k-points, further k-points of its own for the field's response): 42 s on 16 vCPUs (AMD EPYC).", "pydefect, finite-size charge corrections, 17 runs: 2 to 3 s each on 4 vCPUs, summing to 40 s.", "Its runs, timed or not, include those on the perfect crystal, and the semilocal search for the defect's structures."]}}